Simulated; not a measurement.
{"formula": "Zr3Co", "space_group": "Pnma", "property": "electric field gradients and quadrupole couplings", "method": {"name": "r²SCAN", "program": "dft", "known_error": "In our tests on 74 crystals, 83 quadrupole couplings of various elements lay typically 10% from the measured ones, and within 25% four times in five, though small ones can be far off."}, "notes": ["The gradients are for atoms at rest. Vzz is the tensor's principal value of largest size. A coupling is the size of eQVzz/h, for the isotope's tabulated quadrupole moment Q (Stone, IAEA, INDC(NDS)-0833, 2021). A site's number counts its element's sites in the structure's order.", "The remaining notes are on the crystal's structure and ground state.", "r²SCAN puts the magnetic metals Cr, Fe and Co too low in energy beside many of their compounds, so one that has been made can seem unstable, most of all where that element is among its competing phases."], "caution": "Some of these results are doubtful; see the notes after them.", "values": {"sites": {"Zr1": {"Vzz_1e21_V_per_m2": 4.45, "asymmetry": 0.91, "isotope": "91Zr", "quadrupole_coupling_size_MHz": 18.9, "highest_NQR_line_MHz": 5.08}, "Zr2": {"Vzz_1e21_V_per_m2": 5.8, "asymmetry": 0.25, "isotope": "91Zr", "quadrupole_coupling_size_MHz": 24.7, "highest_NQR_line_MHz": 7.31}, "Co": {"Vzz_1e21_V_per_m2": 7.78, "asymmetry": 0.26, "Vzz_axis": "at 45° to its shortest bond (to Zr)", "isotope": "59Co", "quadrupole_coupling_size_MHz": 79.0, "highest_NQR_line_MHz": 16.8}}}, "structure": {"cell": {"a": 6.146, "b": 9.139, "c": 5.735}, "sites": [["Zr", "4c", 0.036, 0.25, 0.1557], ["Zr", "8d", 0.1809, 0.0636, 0.6684], ["Co", "4c", 0.385, 0.25, 0.9222]], "relaxed_in": "r²SCAN", "starting_structure": "a calculated one from the Alexandria database"}, "ground_state": {"method": "r²SCAN", "program": "dft", "energy_above_hull_meV_per_atom": 41, "magnetic_order": "none"}, "notes_on_the_results": {"notes": ["By Löwdin's projections, Co's d orbitals hold 7.93 electrons, and dxy + dx²−y² − (dxz + dyz)/2 − dz² is −0.01, with z along the axis of Vzz. These counts move charge from anions to cations, so they compare only between sites with like neighbours, and to about 0.03 electron. A positive imbalance makes Vzz more positive, but uneven p orbitals, which aren't counted, often outweigh it.", "At Zr1 and Zr2, a coarser mesh of k-points may change the gradient by up to a quarter, or by 0.04 × 10²¹ V/m² where it is small.", "Where the asymmetry is near 1, Vzz's sign and axis say little.", "The remaining notes are on the crystal's structure and ground state.", "Another structure of this formula, a measured one (COD 1524752) in space group Cmcm, lies 17 meV per atom below the crystal."]}, "run_times": {"this_property": ["r²SCAN single point with electric field gradients, 2 runs (16 atoms): 20 s (294 k-points) and 39 s (560 k-points) on 16 vCPUs (Intel Xeon).", "r²SCAN single point (16 atoms, 294 k-points): 30 s on 16 vCPUs (Intel Xeon).", "Together these used 24 vCPU-minutes."]}}